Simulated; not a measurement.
{"formula": "Na3Sn4Cl12", "space_group": "Im-3", "property": "orbital make-up of the electronic states", "method": {"name": "r²SCAN+rVV10, with Löwdin's projections of the states", "program": "our DFT code", "known_error": "In our tests on 61 crystals, our DFT code and VASP agreed within 0.05 eV on a centre and 1 point on a share nine times in ten, but another choice of orbitals often changes a share by 10 to 60% of itself, and typically moves a centre by 0.1 eV, or by 0.3 for an early metal's d and 0.7 for a metal's p."}, "notes": ["Our DFT code projects the states on free atoms' orbitals, made orthogonal by Löwdin's method, and our own script averages over energy, so counts and shares are approximate.", "A shell's centre is the mean energy of the middle 80% of its filled states, over all its element's atoms, and its marks are the means around their 10% and 90% points. Its count includes its share of the bonds, so a formally empty shell has one too.", "Energies are from the Fermi level, and states are counted down to −17 eV. A shell may have gaps between its marks, so its centre is a mean and needn't be a level. Weight in a distant band can pull a mark far out, and the centre too.", "Densities of states are of both spins, and are converged to about 5%, except beside narrow peaks and in dips. Those at the Fermi level are averaged over about 0.1 eV, so beside a steep edge they take in its tail.", "The rest of the states lies in shells that aren't named, such as most elements' outer s, or in no orbital, as between the atoms. Most metals' empty p shells aren't projected on, so their neighbours' counts and shares take in part of that weight.", "These states are calculated without spin–orbit coupling, which would split Sn 5p."], "caution": "The crystal's structure or ground state is in some doubt; see the notes after the results.", "structure": {"cell": {"a": 10.366}, "sites": [["Na", "6b", 0, 0.5, 0.5], ["Sn", "8c", 0.25, 0.25, 0.25], ["Cl", "24g", 0, 0.1875, 0.3124]], "relaxed_in": "r²SCAN+rVV10", "starting_structure": "a calculated one from the Alexandria database"}, "values": {"filled_shells": {"Sn 5s": {"electrons_per_atom": 1.8, "centre_eV": -5.18, "lower_mark_eV": -9.3, "upper_mark_eV": -0.5}, "Sn 5p": {"electrons_per_atom": 1.4, "centre_eV": null, "lower_mark_eV": null, "upper_mark_eV": -2.9}, "Cl 3p": {"electrons_per_atom": 5.5, "centre_eV": -3.18, "lower_mark_eV": -4.9, "upper_mark_eV": -2.1}}, "states_at_the_fermi_level_per_eV_per_atom": 0.16, "mean_states_per_eV_per_atom_in_ranges_from_the_fermi_level": {"−1.5 to 0 eV": 0.23, "−0.3 to 0 eV": 0.2, "0 to 0.3 eV": 0.11, "0 to 1.5 eV": 0.035}, "shares_at_the_fermi_level_percent": {"Cl 3p": 53, "Sn 5s": 38, "Sn 5p": 5, "the rest": 4}, "states_at_the_fermi_level_per_eV_per_atom_of_its_element": {"Sn 5s": 0.3, "Sn 5p": 0.038, "Cl 3p": 0.14}}, "ground_state": {"method": "r²SCAN+rVV10", "program": "our DFT code", "energy_above_hull_meV_per_atom": 105, "magnetic_order": "none"}, "notes_on_the_results": {"notes": ["Part of Sn 5p lies far down, among the s bands, which pull its lower mark down to −15.5 eV, and can pull its centre too, which comes out at −6.21 eV, so neither is given as a value.", "Within 1.5 eV of the Fermi level the density of states, per eV and atom and averaged over about 0.1 eV, is highest (0.31) at −0.90 eV. It stays above half of that from −1.38 to +0.03 eV. Within 1.5 eV of the Fermi level it is lowest (0.000) at the upper end of that range.", "The remaining notes are on the crystal's structure and ground state.", "In our runs, under 1% of the halogen-rich crystals that began from a measured structure were metals without moments. So the real crystal may distort, split its valences or take moments, and have a gap, though HSE06 seldom opened one in such a metal's own structure."]}, "run_times": {"this_property": ["Our DFT code, r²SCAN+rVV10 single point with density of states (19 atoms, 5×5×5 k-mesh, 9×9×9 k-mesh for the density of states): 15 s on 16 vCPUs (AMD EPYC)."]}}